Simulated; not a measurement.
{"formula": "Hf2ZrCo4As4", "space_group": "Pm", "property": "magnetic ground state among collinear orders", "method": {"name": "r²SCAN", "program": "dft", "known_error": "On metals of V to Ni other than oxides and halides in our tests, it told rightly whether a magnet has a net moment or is an antiferromagnet in 82 of 96, made strong magnets' net moments 14% too large on average, and gave moments to 13 of 22 that have no magnetic order. Its competing phases and elements may have used any of our builds. Put on one zero, their energies agreed within 0.13 meV per atom in nine of ten, but about one magnetic run in fifty ended in another state."}, "notes": ["The moments are spins alone, and a site's is that within a sphere whose radius is about 0.4 of its atom's shortest bond.", "A label such as Hf1 counts that element's sites, in the structure's order.", "The values with spin–orbit coupling rest on a further run, with no atom moved and the spins started along c. All the others leave it out.", "r²SCAN puts the magnetic metals Cr, Fe and Co too low in energy beside many of their compounds, so one that has been made can seem unstable, most of all where that element is among its competing phases.", "Plain r²SCAN's moments in the antiferromagnetic metals that we tested were about right where the measured ones are large, but 1 to 2 μB too high where those are about 2 μB or less. Plain r²SCAN also gives moments, small or large, to many metals that have no magnetic order."], "caution": "Some of these results are doubtful; see the notes after them.", "structure": {"cell": {"a": 6.326, "b": 3.867, "c": 7.081, "beta": 91.53}, "sites": [["Hf", "1a", 0, 0, 0], ["Hf", "1a", 0.4913, 0, 0.8594], ["Zr", "1b", 0.5228, 0.5, 0.4772], ["Co", "1a", 0.3901, 0, 0.2282], ["Co", "1a", 0.8624, 0, 0.6262], ["Co", "1b", 0.1721, 0.5, 0.7317], ["Co", "1b", 0.6664, 0.5, 0.1127], ["As", "1a", 0.2203, 0, 0.5398], ["As", "1a", 0.7645, 0, 0.302], ["As", "1b", 0.2862, 0.5, 0.0726], ["As", "1b", 0.7898, 0.5, 0.7939]], "relaxed_in": "r²SCAN", "starting_structure": "a calculated one from the Open Quantum Materials Database"}, "values": {"magnetic_order": "antiferromagnetic", "kind_of_order_is_decided_in_this_method": false, "net_moment_μB_per_formula_unit": 0.0, "site_moments_μB": {"Hf1": [0.04, -0.04], "Hf2": [0.05, -0.05], "Zr": [0.03, -0.03], "Co1": [0.87, -0.87], "Co2": [0.87, -0.87], "Co3": [1.2, -1.2], "Co4": [1.02, -1.02], "As2": [0.03, -0.03]}, "with_spin_orbit": {"sizes_of_spin_moments_μB": {"Co": {"from": 0.86, "to": 1.2}}}, "without_it_on_the_same_k_points": {"sizes_of_spin_moments_μB": {"Co": {"from": 0.87, "to": 1.2}}}, "list_of_orders": [{"order": "the ground state's order (spins opposed in none of the Co1–Co4 pairs at 2.75 Å, none of the Co3–Co3 pairs at 3.87 Å, all of the Co1–Co2 pairs at 4.04 Å, none of the Co3–Co4 pairs at 4.05 Å and none at 4.23 Å)", "energy_meV_per_magnetic_atom": -1.2}, {"order": "parallel spins", "energy_meV_per_magnetic_atom": 0}, {"order": "spins opposed in none of the Co1–Co4 pairs at 2.75 Å, none of the Co3–Co3 pairs at 3.87 Å, none of the Co3–Co4 pairs at 4.05 Å and all at 4.23 Å (0.9 to 1.1 μB on only 3/4 of the Co)", "energy_meV_per_magnetic_atom": 19.1}, {"order": "spins opposed in all of the Co1–Co4 pairs at 2.75 Å, none of the Co3–Co3 pairs at 3.87 Å, all of the Co1–Co2 pairs at 4.04 Å, all of the Co3–Co4 pairs at 4.05 Å and none at 4.23 Å", "energy_meV_per_magnetic_atom": 38}]}, "ground_state": {"method": "r²SCAN", "program": "dft", "energy_above_hull_meV_per_atom": 80}, "notes_on_the_results": {"notes": ["By their coarse meshes of k-points, the list's energies can be several meV off.", "The magnetic order is undecided, since the lowest states are too close to rank with confidence. One of them has a net moment of 3.6 μB per formula unit, and the values are for another. Spins are parallel out to 3.87 Å, and opposed in all of the Co1–Co2 pairs at 4.05 Å and in none of the Co3–Co4 pairs at 4.08 Å.", "This is the lowest state found from 33 collinear starts. The list's distances and energies, per Co, are from rougher runs with fewer k-points, on the structure relaxed from parallel spins. With the two compared states relaxed and with the full k-points, this state lies 3.0 meV per Co below parallel spins. The list leaves out further states, from +19.6 up."]}}